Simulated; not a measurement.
{"formula": "K3Hg4", "space_group": "Immm", "property": "plasma frequency and Fermi velocity", "method": {"name": "r²SCAN", "program": "The DFT code and BoltzTraP2 26.3.1", "known_error": "In our tests on 28 metals, its plasma frequencies missed the measured ones by 13% in the median and were mostly too high, most of all in the magnets Fe and FeSn, at 1.7 and 2.6 times the measured."}, "notes": ["BoltzTraP2 interpolated the bands from 373 irreducible k-points. The sums over the Fermi surface are at 300 K, without spin–orbit coupling. The plasma frequency is Drude's, unscreened. All electrons are taken to have one mean free path λ, which isn't calculated. Correlations that make electrons heavier are left out."], "structure": {"cell": {"a": 4.739, "b": 4.962, "c": 21.757}, "sites": [["K", "2a", 0, 0, 0], ["K", "4j", 0.5, 0, 0.3121], ["Hg", "4i", 0, 0, 0.4323], ["Hg", "4j", 0.5, 0, 0.1442]], "relaxed_in": "r²SCAN", "starting_structure": "a calculated one from the Alexandria database"}, "values": {"plasma_frequency_eV": 3.64, "rms_fermi_velocity_1e5_m_per_s": 5.96, "resistivity_times_mean_free_path_1e-16_ohm_m2": 24.5, "lowest_plasma_frequency_eV": 2.74, "highest_plasma_frequency_eV": 4.45, "resistivity_times_mean_free_path_along_best_axis_1e-16_ohm_m2": 16.5, "resistivity_times_mean_free_path_along_worst_axis_1e-16_ohm_m2": 38.0}, "ground_state": {"method": "r²SCAN", "program": "dft", "energy_above_hull_meV_per_atom": 14, "magnetic_order": "none"}, "notes_on_the_results": {"notes": ["The plasma frequency is 4.45 eV along b, 3.53 along a and 2.74 along c, with a root mean square of 3.64. On their own k-mesh, these sums have 0.52 states per eV and atom at the Fermi level.", "The resistivity times λ is 16.5 × 10⁻¹⁶ Ω m² along b, 28.3 along a and 38.0 along c, with a harmonic mean of 24.5."]}, "run_times": {"this_property": ["r²SCAN single point with band energies (7 atoms, 240 k-points, bands at 62 k-points): 15 s on 4 vCPUs (Intel Xeon).", "r²SCAN single point with band energies, 4 runs (7 atoms, 240 k-points): from 8 s (bands at 320 k-points) to 14 s (bands at 373 k-points) on 16 vCPUs, summing to 42 s.", "BoltzTraP2, band interpolation and Boltzmann transport, 3 runs (7 atoms, 5 bands): from 5 s (62 irreducible k-points) to 5 s (373 irreducible k-points) on 4 vCPUs (AMD EPYC), summing to 15 s.", "Together these used 13 vCPU-minutes."]}}